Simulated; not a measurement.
{"formula": "Tl3Ce2BiS6", "space_group": "C2/m", "property": "electric field gradients and quadrupole couplings", "method": {"name": "r²SCAN+rVV10", "program": "dft", "known_error": "In our tests on 74 crystals, none a known magnet or with a U, 83 quadrupole couplings lay typically 10% from the measured ones, but small ones can be far off, and in four salts with nearly degenerate d orbitals Fe's Mössbauer splittings were mostly 1.6 to 3 times too large."}, "notes": ["The gradients are for atoms at rest. Vzz is the tensor's principal value of largest size. A coupling is the size of eQVzz/h, for the isotope's tabulated quadrupole moment Q (Stone, IAEA, INDC(NDS)-0833, 2021, and for Bi arXiv:2503.19488). A site's number counts its element's sites in the structure's order. The gradients are calculated with harder PAW data than usual, which can change the gradients at elements other than Bi by about a tenth.", "Spin–orbit coupling is left out, which can move the gradients at and beside Tl, Ce and Bi. In our tests it moved some heavy elements' by next to nothing, and Bi's in Bi₂Se₃ by over half.", "The gradients are those of the magnetic state, whose order, uneven filling of the orbitals or slight distortion can give a site a gradient or an asymmetry that the structure's symmetry forbids. Where it makes a site's atoms differ, the largest is given. An NQR line leaves out the hyperfine field of that order, which would split it.", "The remaining notes are on the crystal's structure and ground state.", "r²SCAN leaves the 4f electron of trivalent Ce at the Fermi level, which can make an insulator a metal. A partly filled 4f shell has several states in r²SCAN, and a calculation can end in one that is up to 0.1 eV per atom above the lowest.", "The ground state's two gaps alone don't show whether spin–orbit coupling has inverted the bands.", "Beside the open 4f shell of trivalent Ce, Eu or Yb, the gap in r²SCAN+rVV10 usually opens at the 4f levels, and was 4 to 8 times too narrow in our tests on five oxides.", "With spin–orbit coupling a gap in r²SCAN+rVV10 is usually too narrow, unless the bands are inverted, so it needn't be nearer the real one than the gap without.", "r²SCAN+rVV10 can choose the wrong magnetic order, or give one to a crystal that really has none."], "caution": "The crystal's structure or ground state is in some doubt; see the notes after the results.", "structure": {"cell": {"a": 7.212, "b": 12.489, "c": 7.755, "beta": 108.06}, "sites": [["Tl", "2a", 0, 0, 0], ["Tl", "4g", 0, 0.3323, 0], ["Ce", "4h", 0, 0.1666, 0.5], ["Bi", "2d", 0, 0.5, 0.5], ["S", "4i", 0.2383, 0, 0.7097], ["S", "8j", 0.235, 0.3342, 0.7076]], "relaxed_in": "r²SCAN+rVV10", "starting_structure": "a calculated one from the Alexandria database"}, "values": {"sites": {"Tl1": {"Vzz_1e21_V_per_m2": -5.67, "asymmetry": 0.09}, "Tl2": {"Vzz_1e21_V_per_m2": -5.6, "asymmetry": 0.02}, "Ce": {"Vzz_1e21_V_per_m2": null}, "Bi": {"Vzz_1e21_V_per_m2": -5.47, "asymmetry": 0.23, "Vzz_axis": "at 55° to its shortest bond (to S)", "isotope": "209Bi", "quadrupole_coupling_size_MHz": 55.8, "highest_NQR_line_MHz": 9.26}, "S1": {"Vzz_1e21_V_per_m2": 6.28, "asymmetry": 0.25, "isotope": "33S", "quadrupole_coupling_size_MHz": 10.5, "highest_NQR_line_MHz": 5.32}, "S2": {"Vzz_1e21_V_per_m2": 6.28, "asymmetry": 0.23, "isotope": "33S", "quadrupole_coupling_size_MHz": 10.5, "highest_NQR_line_MHz": 5.32}}}, "ground_state": {"method": "r²SCAN+rVV10", "program": "dft", "energy_above_hull_meV_per_atom": 1, "magnetic_order": "antiferromagnetic", "kind_of_order_is_decided_in_this_method": false}, "notes_on_the_results": {"notes": ["In 10²¹ V/m², Vzz comes out as +4.49 (asymmetry 0.08) at Ce. That isn't given as a value, since the f shell may be partly filled, and this calculation can't be relied on for which of its orbitals are filled.", "By Löwdin's projections, Bi's p orbital along the axis of Vzz holds 0.72 electrons, and the two across it 0.70 each on average. These counts move charge from anions to cations, so they compare only between sites with like neighbours, and to about 0.03 electron. In our tests an imbalance of under 0.2 electron followed the gradient poorly.", "The remaining notes are on the crystal's structure and ground state.", "The magnetic order is undecided, since the lowest states are too close to rank with confidence.", "The gap depends on the order: in r²SCAN+rVV10 and on the same k-points, another state, with a net moment of 2.0 μB per formula unit, has a gap that is 0.07 eV narrower."]}, "run_times": {"this_property": ["r²SCAN+rVV10 single point with electric field gradients (12 atoms, 5×5×5 k-mesh, spin-polarised, 800 eV cutoff): 5.3 min on 16 vCPUs (Intel Xeon).", "r²SCAN+rVV10 single point (12 atoms, 5×5×5 k-mesh, spin-polarised): 96 s on 16 vCPUs (Intel Xeon).", "Together these used 1.8 vCPU-hours."]}}